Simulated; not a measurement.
{"formula": "Cs2AgFe3F12", "space_group": "P-1", "property": "refractive index and optical absorption", "method": {"name": "r²SCAN+U by independent particles, moved to HSE06's gap, without excitons, local fields, phonons or spin–orbit coupling", "program": "dft", "known_error": "We have no test on magnets, and in our tests on 54 other crystals with direct gaps over 1.2 eV, it missed the refractive index measured below the gap by 3% on average."}, "notes": ["In a magnet one shift for all transitions is crude, and those within an ion's own shell, which colour many such crystals, are missing.", "The onsets share the error of HSE06's gap. In our tests on 44 magnetic insulators of 3d metals, HSE06 missed the measured gap, mostly an edge of absorption, by 0.7 eV on average, and was usually too wide.", "Coordinates of k are in the reciprocal axes of the conventional cell.", "The remaining notes are on the crystal's structure and ground state.", "In our tests on five chlorides and bromides, the gap in r²SCAN with a U was up to 1.5 eV too narrow. We have tested no fluoride, whose gap may be several eV too narrow.", "r²SCAN+U can choose the wrong magnetic order, or give one to a crystal that really has none."], "caution": "The crystal's structure or ground state is in some doubt; see the notes after the results.", "structure": {"cell": {"a": 7.347, "b": 7.465, "c": 7.482, "alpha": 60.21, "beta": 61.28, "gamma": 89.79}, "sites": [["Cs", "2i", 0.1437, 0.3653, 0.2601], ["Ag", "1a", 0, 0, 0], ["Fe", "1d", 0.5, 0, 0], ["Fe", "1f", 0.5, 0, 0.5], ["Fe", "1h", 0.5, 0.5, 0.5], ["F", "2i", 0.1955, 0.3827, 0.6661], ["F", "2i", 0.1954, 0.9059, 0.2131], ["F", "2i", 0.1974, 0.9586, 0.6521], ["F", "2i", 0.4453, 0.6948, 0.6109], ["F", "2i", 0.4666, 0.8987, 0.8156], ["F", "2i", 0.4862, 0.291, 0.8024]], "relaxed_in": "r²SCAN+U (U = 2.5 eV on Fe)", "starting_structure": "a guess, made by putting other elements into another crystal's structure, and relaxing or resizing it with learned potentials"}, "values": {"refractive_index_at_long_wavelengths": 1.56, "electronic_permittivity": 2.44, "refractive_index_at_589_nm": 1.59, "refractive_index_at_589_nm_by_polarisation": {"along c": 1.55, "at 31° from b": 1.57, "perpendicular to the bc plane": 1.66}, "birefringence_at_long_wavelengths": 0.081, "birefringence_at_589_nm": 0.108, "abbe_number": 20, "onset_of_direct_absorption_at_1_per_μm_eV": 3.22, "onset_above_band_gap_eV": 0.2, "onset_of_direct_absorption_at_10_per_μm_eV": 3.36, "direct_absorption_at_589_nm_per_μm": 0, "efficiency_of_an_ideal_solar_cell_0.5_μm_thick_by_direct_absorption_percent": 2.3}, "ground_state": {"method": "r²SCAN+U", "program": "dft", "energy_above_hull_meV_per_atom": 0, "magnetic_order": "ferrimagnetic", "kind_of_order_is_decided_in_this_method": false}, "notes_on_the_results": {"notes": ["Every transition is moved up by 1.38 eV, which makes the least direct gap 3.02 eV, as in HSE06. That is also its band gap, to within 0.02 eV.", "The transition across r²SCAN+U's least direct gap, at the zone-boundary point k = (0.5, −0.5, 0), is forbidden or nearly so: its Kane energy 2|p|²/m is under 0.01 eV. No transition at that point up to 3.0 eV higher has a mean Kane energy of 1 eV.", "Some polarisation reaches 1 per μm at 3.19 eV, and at 3.33 eV all of them do, a spread of 0.15 eV. The first polarisation lies at 55° from a and the last at 49° from b, 84° apart.", "Up to 10 eV, the mean ε₂, smoothed by 0.1 eV, has 5 peaks, of which the lowest in energy and the most prominent are 1.0 at 3.4 eV, 1.4 at 6.5 eV, 1.2 at 8.2 eV and 1.4 at 9.3 eV.", "Sunlight (AM1.5G) offers 1.8 mA/cm² above the band gap of 3.01 eV, of which a film 500 nm thick on a mirror, with no reflection at its front, absorbs 0.9. With only the radiative loss of a perfect absorber with that gap, a film's efficiency would be 2.3%.", "The remaining notes are on the crystal's structure and ground state.", "The crystal's relaxation began in space group R-3m with 18 atoms in the primitive cell, and didn't keep that symmetry.", "The magnetic order is undecided, since the lowest states are too close to rank with confidence.", "The gap depends on the order: in r²SCAN+U and on the same k-points, another state, with opposed spins and no net moment, has a gap that is 0.09 eV wider."]}, "run_times": {"this_property": ["HSE06 single point with band energies (18 atoms, 3×3×3 k-mesh, bands at 7 k-points, spin-polarised): 74 s on 16 vCPUs (Intel Xeon).", "r²SCAN+U single point with independent-particle optics (18 atoms, 5×5×5 k-mesh, 163 bands, k·p interpolation between the k-points, spin-polarised): 1.9 min on 16 vCPUs (Intel Xeon).", "r²SCAN+U single point with independent-particle optics (18 atoms, 5×5×5 k-mesh, 1 k-point for the optics, 43 empty bands, spin-polarised): 63 s on 16 vCPUs (Intel Xeon).", "Together these used 67 vCPU-minutes."]}}